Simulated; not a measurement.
{"formula": "TiSe3", "space_group": "P2_1/m", "property": "refractive index and optical absorption", "method": {"name": "r²SCAN+rVV10 by independent particles, moved to HSE06's gap, without excitons, local fields, phonons or spin–orbit coupling", "program": "dft", "known_error": "In our tests on 54 crystals with direct gaps over 1.2 eV, it missed the refractive index measured below the gap by 3% on average, while Abbe numbers were about a quarter too high, and absorption near the edge was often only half the measured."}, "notes": ["Coordinates of k are in the reciprocal axes of the conventional cell."], "caution": "Some of these results are doubtful; see the notes after them.", "values": {"refractive_index_at_long_wavelengths": 3.64, "electronic_permittivity": 13.2, "refractive_index_at_589_nm": 4.06, "refractive_index_at_589_nm_by_polarisation": {"along b": 3.29, "nearly perpendicular to the ab plane": 3.54, "at 5° from a": 5.11}, "birefringence_at_long_wavelengths": 0.808, "birefringence_at_589_nm": 1.816, "abbe_number": null, "onset_of_direct_absorption_at_1_per_μm_eV": 1.14, "onset_above_band_gap_eV": 0.63, "onset_of_direct_absorption_at_10_per_μm_eV": 1.45, "direct_absorption_at_589_nm_per_μm": 15, "efficiency_of_an_ideal_solar_cell_0.5_μm_thick_by_direct_absorption_percent": 10.1}, "structure": {"cell": {"a": 5.328, "b": 3.551, "c": 9.279, "beta": 97.82}, "sites": [["Ti", "2e", 0.2144, 0.25, 0.3443], ["Se", "2e", 0.0465, 0.25, 0.8203], ["Se", "2e", 0.6132, 0.25, 0.8277], ["Se", "2e", 0.7371, 0.25, 0.4504]], "relaxed_in": "r²SCAN+rVV10", "starting_structure": "a calculated one from the Alexandria database"}, "ground_state": {"method": "r²SCAN+rVV10", "program": "dft", "energy_above_hull_meV_per_atom": 11, "magnetic_order": "none"}, "notes_on_the_results": {"notes": ["Every transition is moved up by 0.47 eV, which makes the least direct gap 0.71 eV, as in HSE06. The band gap in HSE06 is 0.51 eV, and without phonons nothing is absorbed between the two.", "The transition across r²SCAN+rVV10's least direct gap, at the zone-boundary point k = (0, 0, 0.5), is forbidden or nearly so: its Kane energy 2|p|²/m is under 0.01 eV. The first transition at that point whose mean Kane energy is 1 eV or more lies 0.73 eV higher.", "Direct absorption that is under 1 per μm, but can still matter in a thick piece, begins at the least direct gap of 0.71 eV.", "Some polarisation reaches 1 per μm at 1.12 eV, and at 1.61 eV all of them do, a spread of 0.49 eV.", "Up to 8 eV, the mean ε₂, smoothed, has a peak of 18 at 4.1 eV.", "Light of 589 nm lies above the direct gap, so the index there is the real part of a complex one, which we haven't tested and which can change fast with the wavelength. The mean index rises by 0.0890 from 656 to 486 nm, for an Abbe number of 34.5, which doesn't count, since the crystal absorbs at or near those wavelengths.", "Sunlight (AM1.5G) offers 66.3 mA/cm² above the band gap of 0.51 eV, of which a film 500 nm thick on a mirror, with no reflection at its front, absorbs 44.7. With only the radiative loss of a perfect absorber with that gap, a film's efficiency would be 10.1%. That is as uncertain as the absorption near the edge.", "The shift exceeds the gap that it corrects, so the strength of the absorption near the edge is uncertain. Local fields would lower the index and the absorption most for light polarised perpendicular to its layers. In our tests on four layered semiconductors, that index less the one within the layers was 0.2 to 0.6 too high, so a large birefringence may be half the real one, and a small one many times too small or of the wrong sign.", "The onsets share the error of HSE06's gap. In our tests on 27 semiconductors to which it gave under 1 eV, HSE06 missed the measured gap by 0.2 eV on average.", "The remaining notes are on the crystal's structure and ground state.", "In r²SCAN+rVV10, a gap as narrow as this crystal's is often half the real one, or less."]}, "run_times": {"this_property": ["HSE06 single point with band energies, 2 runs (8 atoms, 80 k-points): 55 s (bands at 3 k-points) and 2.1 min (bands at 5 k-points) on 16 vCPUs.", "HSE06 single point (8 atoms, 80 k-points): 54 s on 16 vCPUs (AMD EPYC).", "r²SCAN+rVV10 single point with independent-particle optics, 2 runs (8 atoms, 180 k-points): 20 s (1 k-point for the optics, 21 empty bands) and 8.2 min (44 empty bands) on 4 vCPUs (AMD EPYC).", "Together these used 97 vCPU-minutes."]}}